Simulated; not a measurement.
{"property": "XPS core-level shifts at a defect", "host": "orthorhombic Si₂N₂O", "formula": "Si2N2O", "space_group": "Cmc2_1", "defect": "an interstitial H next to an interstitial H", "symbol": "H_i–H_i(0)", "charge": 0, "series": ["Core-level shifts of the host's atoms around an interstitial guest next to an interstitial H in orthorhombic Si₂N₂O"], "method": "Every value is calculated by DFT, and not measured, in the plane-wave PAW program VASP 6.6.1. The cell has 160 sites, on a lattice from r²SCAN in our DFT code, with one mean-value k-point, a cutoff of 410 eV and the PAW files H, N, O and Si_GW. The start is the lowest state of this charge in an earlier search of many sites, shapes and spins, in r²SCAN and HSE06. Its relaxation is in the meta-GGA r²SCAN, as a closed shell. That state's bonds, charges and core levels are used to choose at most three atoms, within 5.5 Å of the defect. On that structure, r²SCAN, the screened hybrid HSE06 and the GGA PBEsol give each one's binding energy as the difference of two total energies (ΔSCF), without and with a whole core hole. Its electron leaves the cell, the valence electrons relax, and the atoms and the other core electrons are held. The hole has no spin, and there is no spin–orbit coupling. Such an energy holds a constant of the PAW file, so only its shift is given, from a reference in the same supercell. Our own code aligns each cell with the perfect one by its far atoms' core levels, and takes out the potential of a charged defect's images, as Kumagai and Oba's point charges (Phys. Rev. B 89, 195205) in the crystal's calculated static permittivity. Bader charges are from critic2, with the smooth valence density summed in the whole density's basins, so they can differ from all-electron ones. The warm-ups start from neutral atoms' density, which in a charged cell draws a harmless warning from VASP's mixer (BRMIX).", "definitions": "A positive shift is to a higher binding energy. It's that between two peaks of one sample, with one Fermi level, in the limit of few defects. A defect that moves the Fermi level also moves all the peaks together, which isn't counted. A charged defect's own potential is counted, with no screening by free carriers or by a nearby defect of the other sign. The initial-state part is from the Kohn–Sham core level in the ground state, and the screening part is the rest, which is negative where the electrons screen the hole better than at the reference. The final state is the one that an SCF with a closed shell reached, and there are no satellites, widths or intensities. Few atoms lie beside a dilute defect, so a shift doesn't show that its peak could be seen. A small v is a vacancy.", "lab_check": "This method missed its lab check, whose mark was a mean miss of 25%. On 36 shifts of a host's atom with one or two known bonds changed, r²SCAN's mean miss was 0.63 eV, or 56% of the measured shifts' mean size (59% in HSE06 and 52% in PBEsol). Of the 34 that were measured at 0.3 eV or more, it gave 33 the right sign and 1 almost no shift, but it gave the smaller shift of Si–H in silicon the wrong sign. All are lines of O, C, Si, Ge or As, so no metal's line was checked, and none was measured at a lone defect in a bulk crystal. They are of the same bond at a surface, at an interface or in a film, where its strain, screening and charge differ. Our shift was too large in 13 of the 14 where our defect was charged (mostly O–H), and too small in 15 of the 22 where it was neutral. On 6 shifts between two forms of a guest, mostly in heavily doped or implanted samples, r²SCAN's mean miss was 2.55 eV (89%), with every sign right. Most of that miss is from two shifts in SiO₂ between forms of opposite charge, which it made about 2.5 times too large.", "known_error": "In our tests in r²SCAN, a cell about twice as large moved 35 shifts at 16 charged defects by a mean 0.02 eV (1.5% of their mean size) and at most 0.08, and 12 shifts at 6 neutral ones by a mean 0.04 eV (6%) and at most 0.15, at a deep defect in silicon. A cutoff of 600 eV with harder PAW files for the light elements moved 20 shifts by a mean 0.01 eV (0.7%). Like atoms' core levels in the perfect cells differ by up to 0.04 eV, and mostly by under 0.01, so a shift of under 0.1 eV means little. Searching 61 defects again, with three times the random moves, found a lower state at 7 of their 183 stable charges (4%).", "notes": ["H has no core level."], "lines": [{"line": "O 1s", "atom": "O4", "which": "of the O at and around the defect, the one with the largest initial-state shift, which is on or near a site of its own, 2.3 Å from the nearest part of the defect", "neighbours_in_r²SCAN": "2 Si at 1.62 Å", "Bader_charge_in_r²SCAN_e": -1.64, "against": "the line of O in the perfect crystal", "shift_eV": {"r²SCAN": -0.11, "HSE06": -0.11, "PBEsol": -0.1}, "agreement_between_methods": "The three methods don't settle the sign, as at least one is within 0.1 eV of zero. They span 0.01 eV, or 9% of their mean size.", "parts_in_r²SCAN_eV": {"initial_state": -0.15, "screening": 0.04}, "alignment_and_images_included_in_r²SCAN_eV": 0.03, "reference_sites_in_r²SCAN": [{"neighbours": "2 Si at 1.63 Å", "Bader_charge_e": -1.64}]}, {"line": "N 1s", "atom": "N19", "which": "of the N at and around the defect, the one with the largest initial-state shift, which is on or near a site of its own, 4.5 Å from the nearest part of the defect", "neighbours_in_r²SCAN": "3 Si at 1.71 to 1.72 Å", "Bader_charge_in_r²SCAN_e": -2.31, "against": "the line of N in the perfect crystal", "shift_eV": {"r²SCAN": -0.07, "HSE06": -0.07, "PBEsol": -0.06}, "agreement_between_methods": "The three methods agree that it's within 0.1 eV of zero. They span 0.01 eV.", "parts_in_r²SCAN_eV": {"initial_state": -0.1, "screening": 0.03}, "alignment_and_images_included_in_r²SCAN_eV": 0.03, "reference_sites_in_r²SCAN": [{"neighbours": "3 Si at 1.72 to 1.73 Å", "Bader_charge_e": -2.31}]}], "structure_in_r²SCAN": {"shape": "One H lies between the sites, with 1 H at 0.73 Å, 3 O at 2.35 to 2.77 Å and 2 N at 2.54 Å. One H lies between the sites, with 1 H at 0.73 Å and 2 O at 2.10 to 2.46 Å. Those two atoms are 0.73 Å apart.", "largest_force_eV_per_Å": 0.03, "triplet_above_the_closed_shell_at_this_structure_and_k_point_eV": 6.09, "nearest_and_most_shifted_atoms": {"columns": "atom, x, y and z (Å from the defect's middle), Bader charge (e), and initial-state shift (eV; N 1s, O 1s and Si 2p) from its own site in the perfect crystal, or for one of the defect's own atoms from its reference", "rows": ["H1 -0.001 0.002 0.367 -0.01 –", "H2 0.002 -0.001 -0.367 -0.01 –", "O3 0.002 -1.038 -2.197 -1.64 -0.01", "O4 -0.001 2.347 0.354 -1.64 -0.15", "N5 -1.998 -1.498 0.845 -2.31 -0.09", "N6 1.999 -1.498 0.843 -2.31 -0.09", "O7 -0.001 -1.013 2.704 -1.64 +0.06", "N8 -2.480 -0.089 -1.598 -2.31 +0.04", "N9 2.484 -0.090 -1.599 -2.31 +0.04", "N10 -2.474 1.273 0.830 -2.31 +0.03", "N11 2.474 1.274 0.828 -2.31 +0.03", "Si12 -1.582 -1.338 -2.371 +3.13 +0.00", "Si13 1.585 -1.340 -2.372 +3.13 +0.00", "Si14 -2.868 -0.232 0.073 +3.13 +0.01", "Si15 2.870 -0.232 0.073 +3.13 +0.01", "Si16 1.582 -1.335 2.500 +3.13 +0.00", "N17 -1.969 -1.481 -4.035 -2.31 -0.04", "N18 -1.989 4.035 0.838 -2.31 -0.10", "N19 1.986 4.037 0.837 -2.31 -0.10"]}, "primitive_cell_Å": ["0.0000 0.0000 4.8559", "4.4423 2.7505 0.0000", "-4.4423 2.7505 0.0000"], "supercell_matrix": [[-2, 2, 1], [-2, -2, -1], [0, -2, 1]], "nearest_image_Å": 13.5}, "run_times": ["r²SCAN relaxation in VASP, with core levels and a triplet's single point (162 atoms): 998 s on 16 vCPUs (AMD EPYC).", "r²SCAN relaxation of the perfect cell in VASP, with core levels (160 atoms): 292 s on 16 vCPUs (AMD EPYC).", "r²SCAN single points without a core hole and with each, in VASP, from a semilocal warm-up, 3 runs (160 to 162 atoms): 330 to 745 s each on 16 vCPUs (AMD EPYC).", "HSE06 single point without a core hole, in VASP, from a semilocal warm-up, 2 runs (160 to 162 atoms): 838 to 908 s each on 16 vCPUs (AMD EPYC).", "HSE06 single point with a core hole, in VASP, from a semilocal warm-up, 4 runs (160 to 162 atoms): 564 to 1,012 s each on 16 vCPUs (AMD EPYC, Intel Xeon).", "PBEsol single points without a core hole and with each, in VASP, from a semilocal warm-up, 3 runs (160 to 162 atoms): 149 to 305 s each on 16 vCPUs (AMD EPYC).", "PBEsol single point without a core hole, in VASP, from a semilocal warm-up (160 atoms): 70 s on 16 vCPUs (AMD EPYC).", "r²SCAN single point in VASP, and its Bader charges in critic2, 2 runs (160 to 162 atoms): 261 to 393 s each on 16 vCPUs (AMD EPYC)."]}